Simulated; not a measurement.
{"formula": "TmAlSi", "space_group": "Cmcm", "property": "orbital make-up of the electronic states", "method": {"name": "r²SCAN, with Löwdin's projections of the states", "program": "our DFT code", "known_error": "In our tests on 61 crystals, our DFT code and VASP agreed within 0.05 eV on a centre and 1 point on a share nine times in ten, but another choice of orbitals often changes a share by 10 to 60% of itself, and typically moves a centre by 0.1 eV, or by 0.3 for an early metal's d and 0.7 for a metal's p."}, "notes": ["Our DFT code projects the states on free atoms' orbitals, made orthogonal by Löwdin's method, and our own script averages over energy, so counts and shares are approximate.", "A shell's centre is the mean energy of the middle 80% of its filled states, over all its element's atoms, and its marks are the means around their 10% and 90% points. Its count includes its share of the bonds, so a formally empty shell has one too.", "Energies are from the Fermi level, and states are counted down to −17 eV. A shell may have gaps between its marks, so its centre is a mean and needn't be a level. Weight in a distant band can pull a mark far out, and the centre too.", "Densities of states are of both spins, and are converged to about 5%, except beside narrow peaks and in dips. Those at the Fermi level are averaged over about 0.1 eV, so beside a steep edge they take in its tail.", "The rest of the states lies in shells that aren't named, such as most elements' outer s, or in no orbital, as between the atoms. Most metals' empty p shells aren't projected on, so their neighbours' counts and shares take in part of that weight.", "The d shell of Tm is wide enough to take in part of the neighbours' states, so its weight in the filled states and at the Fermi level can be too high.", "The remaining notes are on the crystal's structure and ground state.", "Tm is calculated as trivalent, with its 4f electrons held in the core, so their moment and levels are left out. Its PAW file is pslibrary's, regenerated with an added f projector that was set by agreement with VASP."], "caution": "The crystal's structure or ground state is in some doubt; see the notes after the results.", "values": {"filled_shells": {"Tm 5d": {"electrons_per_atom": 2.3, "centre_eV": -2.6, "lower_mark_eV": -7.2, "upper_mark_eV": -0.6}, "Al 3p": {"electrons_per_atom": 2.1, "centre_eV": -4.21, "lower_mark_eV": -9.3, "upper_mark_eV": -1.3}, "Si 3p": {"electrons_per_atom": 3.0, "centre_eV": -3.14, "lower_mark_eV": -6.4, "upper_mark_eV": -0.9}}, "states_at_the_fermi_level_per_eV_per_atom": 0.27, "mean_states_per_eV_per_atom_in_ranges_from_the_fermi_level": {"−1.5 to 0 eV": 0.4, "−0.3 to 0 eV": 0.28, "0 to 0.3 eV": 0.24, "0 to 1.5 eV": 0.39}, "shares_at_the_fermi_level_percent": {"Tm 5d": 47, "Si 3p": 27, "Al 3p": 12, "the rest": 15}, "states_at_the_fermi_level_per_eV_per_atom_of_its_element": {"Tm 5d": 0.37, "Al 3p": 0.094, "Si 3p": 0.21}}, "structure": {"cell": {"a": 3.958, "b": 10.12, "c": 5.627}, "sites": [["Tm", "4c", 0, 0.3051, 0.25], ["Al", "4a", 0, 0, 0], ["Si", "4c", 0, 0.6007, 0.25]], "relaxed_in": "r²SCAN", "starting_structure": "a calculated one from the Materials Project"}, "ground_state": {"method": "r²SCAN", "program": "our DFT code", "energy_above_hull_meV_per_atom": 0, "magnetic_order_without_4f_moments": "none"}, "notes_on_the_results": {"notes": ["Within 1.5 eV of the Fermi level the density of states, per eV and atom and averaged over about 0.1 eV, is highest (0.68) at the lower end of that range. Within 1.5 eV of the Fermi level it is lowest (0.22) at +0.45 eV.", "The remaining notes are on the crystal's structure and ground state.", "Learned potentials relaxed some other structures of this formula and put them higher, and DFT didn't calculate them, so one may still be lower."]}, "run_times": {"this_property": ["Our DFT code, r²SCAN single point with density of states (6 atoms, 700 k-points, 3,888-point k-mesh for the density of states): 13 s on 16 vCPUs (AMD EPYC)."]}}